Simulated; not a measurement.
{"material": "amorphous SiO₂/largely crystalline HfO₂ with an oxide layer of 50% Bi and 50% Ge", "family": "dipole layers between amorphous silica and largely crystalline hafnia", "design": {"dopant": "Ge", "codopant": "Bi", "share": 50}, "added_cations_1e14_per_cm2": {"Bi": 3.63, "Ge": 3.63}, "method": "Learned potentials made this structure. NEP89 quenched the two films, and PET-MAD relaxed them, and then, with every mass set to 25 u, melted the middle of the stack at 5000 K, held it at 3200 K for 4.5 ps, cooled it to 1400 K in 9 ps and then to 100 K, and relaxed it. r²SCAN at 500 eV (PAW, Γ point, dipole correction) then relaxed it for up to 12 steps, towards 0.12 eV/Å. Atoms tagged 0 stayed where the potentials put them, and those tagged 2 moved as one body. The undoped stacks' and crystalline oxides' values were calculated beforehand in the DFT code, with the same PAW files. A threshold shift is the vacuum step of a blank, which is the same stack with a layer of HfO₂, less this stack's.", "check_against_measurements": "This method missed its check: for six elements, differences between mean shifts were 0.32 V off, where 0.25 was allowed and predicting no change gives 0.44. That supports a large change's direction, and not its size. The other quantities are unchecked. No measured shift was compared for Bi. No measured shift was compared for Ge.", "limits": "There is no silicon channel, gate metal or fixed charge, and the layer was put at the interface by hand. The potentials have no explicit long-range electrostatics. PET-MAD's energies favour large dipoles more than r²SCAN's do, so it probably exaggerates differences between layers. The slab's free faces can set its gap. The melt's height is fixed by an assumed volume for each oxide, which the added thickness mostly repeats.", "note": "This is one small glass. Its step scatters from glass to glass by 0.6 to 1.2 V, depending on the layer, so only the mean of many is a prediction. A state's shares are as the DFT code divides it among the atoms, and another division would give other shares.", "zero_of_the_shifts": "The blank only adds HfO₂ to HfO₂, which should shift nothing, yet its vacuum step lies 0.26 ± 0.05 V from that of the stack with no layer, for an unknown cause. So the zero of these shifts is unsure by about that much, and those from the blank were mostly more negative than the measured ones.", "threshold_shift_of_all_cells_V": {"mean": -0.493, "standard_error": 0.067, "cells": 128, "mean_from_the_stack_with_no_layer": -0.228}, "r2SCAN": {"vacuum_step_hafnia_less_silica_eV": -0.319, "slab_gap_eV": 4.088, "highest_filled_state_shares": {"O": 0.95, "Si": 0.0, "Hf": 0.05, "Ge": 0.0, "Bi": 0.0}, "lowest_empty_state_shares": {"O": 0.46, "Si": 0.01, "Hf": 0.14, "Ge": 0.02, "Bi": 0.36}, "threshold_shift_V": -1.098, "largest_force_left_eV_per_angstrom": 0.082, "dopants": {"Bi": {"effective_coordination_number": 3.14, "oxygen_bond_angstrom": 2.121, "share_of_its_oxygens_on_Si": 0.5, "share_of_its_oxygens_on_Hf": 0.42}, "Ge": {"effective_coordination_number": 4.43, "oxygen_bond_angstrom": 1.787, "share_of_its_oxygens_on_Si": 0.41, "share_of_its_oxygens_on_Hf": 0.53}}, "Si_O_Si_bridges": 40, "oxygens_on_one_Si": 16, "O_O_bonds": 0}, "structure_from_the_learned_potentials": {"cell_angstrom": [10.5, 10.5, 30.0], "elements": "O O O O O O Si O O O O O Si Si O O Si O O Si O O Si Si O O O Si O Si Si O O O O O Si O O O Si O O Si Si Si O Si Si Si Si Si O O Si Si O O O O O Si O O Si O O O O O O O Hf O Hf Hf O Hf Hf Hf O Hf O O O O O O O Hf Hf O Hf Hf O O O O Hf O O O Hf O O O O Hf O O O O O Hf O O O Hf Hf Hf O Hf O O O Hf Hf O O O O O O O O O O Hf Hf O O O Hf O Ge Bi O O O O O O Bi O Bi O O O O O Bi Ge O O Ge Ge", "tags": "1101110100001111010000111111010101100110101000101111100111111001100000012111212122221221212121112122112121121112211121111222212211221222212111221111111111111111111111", "positions_angstrom": [[8.881, 4.868, 10.048], [3.911, 7.258, 13.512], [5.738, 10.232, 6.556], [7.189, 8.109, 15.625], [5.811, 5.47, 15.883], [4.397, 0.518, 10.982], [6.43, 6.566, 7.784], [0.188, 3.932, 14.119], [1.25, 0.537, 7.669], [0.655, 1.933, 5.548], [3.642, 8.702, 6.994], [6.142, 5.999, 9.306], [6.936, 3.186, 12.596], [4.951, 6.584, 10.293], [10.04, 1.329, 9.376], [5.807, 9.073, 13.629], [0.728, 7.141, 8.185], [2.237, 1.77, 9.729], [9.621, 7.134, 5.638], [8.644, 1.46, 8.523], [10.139, 5.967, 7.942], [3.02, 0.403, 5.876], [5.816, 5.148, 14.318], [0.013, 2.295, 13.925], [9.167, 1.856, 14.842], [8.424, 2.958, 11.955], [10.398, 9.444, 11.289], [3.608, 4.469, 12.269], [0.461, 9.756, 5.443], [6.148, 9.284, 15.239], [0.999, 1.764, 8.706], [4.164, 5.446, 11.108], [2.16, 6.698, 7.533], [0.76, 7.155, 9.803], [6.491, 4.047, 11.249], [4.944, 6.432, 7.07], [1.363, 0.512, 6.052], [7.751, 2.504, 9.403], [10.465, 1.661, 12.47], [7.773, 0.113, 8.297], [3.255, 0.466, 9.834], [8.379, 9.39, 6.126], [6.21, 1.749, 12.689], [7.14, 9.61, 7.184], [4.124, 10.233, 6.933], [3.674, 7.267, 7.705], [3.741, 2.926, 11.858], [10.28, 2.947, 6.533], [1.488, 9.434, 11.57], [8.577, 0.308, 15.119], [2.364, 7.662, 13.732], [7.945, 3.688, 10.505], [10.111, 5.903, 12.506], [0.056, 8.493, 7.59], [9.87, 8.713, 6.137], [5.389, 7.661, 12.974], [2.402, 8.965, 14.739], [1.791, 7.998, 12.268], [6.893, 3.962, 13.997], [10.224, 9.861, 18.832], [1.318, 1.697, 14.687], [9.252, 5.818, 6.586], [8.962, 2.128, 7.071], [5.509, 7.688, 11.356], [0.808, 5.251, 13.331], [9.746, 4.379, 5.942], [3.961, 7.389, 9.3], [6.796, 8.162, 7.847], [7.65, 5.815, 6.992], [4.055, 0.388, 8.427], [0.745, 3.134, 7.849], [2.305, 9.696, 10.181], [5.248, 6.741, 23.027], [8.936, 4.29, 20.547], [5.296, 0.577, 19.297], [9.042, 5.825, 19.154], [5.247, 2.857, 24.5], [6.915, 8.432, 20.334], [3.497, 4.153, 24.13], [3.003, 9.053, 17.052], [1.748, 2.858, 24.502], [6.999, 9.404, 24.128], [10.498, 0.374, 22.742], [6.997, 2.904, 22.546], [6.324, 6.431, 13.459], [5.25, 8.11, 24.498], [5.247, 0.05, 24.552], [0.206, 4.65, 18.744], [3.496, 2.903, 22.545], [1.92, 5.903, 19.234], [3.498, 9.404, 24.128], [8.62, 9.625, 20.73], [6.995, 4.154, 24.13], [0.177, 3.064, 20.4], [5.227, 6.98, 20.876], [1.794, 1.881, 20.865], [3.498, 0.376, 22.738], [8.797, 1.776, 20.915], [8.746, 6.74, 23.028], [0.001, 8.154, 22.541], [3.667, 9.994, 18.698], [4.833, 9.106, 16.168], [10.498, 9.401, 24.129], [1.495, 6.401, 14.317], [3.499, 5.626, 22.741], [8.661, 7.801, 17.875], [4.015, 2.176, 18.651], [1.747, 6.74, 23.026], [1.848, 4.33, 20.541], [6.124, 7.191, 18.625], [2.711, 0.462, 16.267], [8.748, 8.109, 24.499], [8.747, 0.05, 24.557], [7.121, 3.296, 20.476], [9.001, 9.974, 13.809], [3.006, 7.57, 18.567], [10.499, 2.901, 22.548], [8.614, 0.612, 19.272], [10.443, 8.631, 20.516], [3.524, 3.16, 20.429], [8.618, 5.346, 17.184], [5.249, 1.49, 23.027], [3.499, 8.153, 22.543], [1.747, 5.299, 24.553], [5.247, 5.3, 24.554], [7.098, 6.649, 16.92], [1.748, 1.49, 23.029], [8.749, 2.859, 24.502], [6.949, 0.225, 15.351], [5.169, 1.733, 20.923], [8.744, 5.299, 24.556], [6.996, 5.626, 22.74], [0.194, 7.092, 19.232], [7.001, 8.154, 22.542], [1.747, 8.108, 24.497], [7.0, 0.378, 22.74], [1.749, 0.049, 24.555], [3.351, 8.586, 20.392], [10.497, 4.154, 24.132], [3.842, 5.048, 19.0], [5.21, 9.547, 20.692], [8.532, 7.056, 20.76], [8.75, 1.491, 23.031], [10.495, 5.626, 22.742], [2.398, 0.287, 14.384], [3.514, 2.481, 16.601], [1.018, 8.468, 16.83], [6.988, 1.944, 18.981], [2.038, 0.034, 12.632], [1.679, 9.513, 20.716], [2.03, 4.747, 12.412], [2.059, 6.926, 20.921], [8.975, 0.348, 11.882], [6.948, 4.942, 19.158], [10.259, 3.461, 16.979], [1.876, 3.553, 17.142], [9.994, 2.117, 18.664], [4.394, 4.611, 13.704], [9.246, 10.302, 16.514], [4.008, 0.988, 14.03], [9.435, 6.803, 10.792], [5.381, 5.693, 19.637], [6.946, 9.925, 18.848], [5.289, 4.252, 20.833], [4.495, 1.472, 12.426], [9.954, 8.895, 17.372]]}, "structure_after_r2SCAN": {"cell_angstrom": [10.5, 10.5, 30.0], "elements": "O O O O O O Si O O O O O Si Si O O Si O O Si O O Si Si O O O Si O Si Si O O O O O Si O O O Si O O Si Si Si O Si Si Si Si Si O O Si Si O O O O O Si O O Si O O O O O O O Hf O Hf Hf O Hf Hf Hf O Hf O O O O O O O Hf Hf O Hf Hf O O O O Hf O O O Hf O O O O Hf O O O O O Hf O O O Hf Hf Hf O Hf O O O Hf Hf O O O O O O O O O O Hf Hf O O O Hf O Ge Bi O O O O O O Bi O Bi O O O O O Bi Ge O O Ge Ge", "tags": "1101110100001111010000111111010101100110101000101111100111111001100000012111212122221221212121112122112121121112211121111222212211221222212111221111111111111111111111", "positions_angstrom": [[8.933, 4.916, 10.058], [4.07, 7.265, 13.569], [5.738, 10.232, 6.556], [7.467, 8.034, 15.622], [6.12, 5.472, 15.9], [4.473, 0.568, 10.952], [6.43, 6.566, 7.784], [0.359, 3.92, 14.166], [1.25, 0.537, 7.669], [0.655, 1.933, 5.548], [3.642, 8.702, 6.994], [6.142, 5.999, 9.306], [7.068, 3.156, 12.583], [4.98, 6.619, 10.303], [10.044, 1.318, 9.37], [6.046, 9.03, 13.632], [0.728, 7.141, 8.185], [2.237, 1.761, 9.731], [9.621, 7.134, 5.638], [8.644, 1.46, 8.523], [10.139, 5.967, 7.942], [3.02, 0.403, 5.876], [6.024, 5.141, 14.339], [0.158, 2.286, 13.961], [9.297, 1.848, 14.831], [8.544, 2.942, 11.902], [10.527, 9.419, 11.338], [3.763, 4.489, 12.339], [0.461, 9.756, 5.443], [6.423, 9.206, 15.24], [0.999, 1.764, 8.706], [4.255, 5.481, 11.163], [2.16, 6.698, 7.533], [0.796, 7.153, 9.798], [6.586, 4.047, 11.273], [4.944, 6.432, 7.07], [1.363, 0.512, 6.052], [7.782, 2.542, 9.378], [10.615, 1.7, 12.48], [7.773, 0.113, 8.297], [3.29, 0.485, 9.848], [8.379, 9.39, 6.126], [6.353, 1.714, 12.66], [7.14, 9.61, 7.184], [4.124, 10.233, 6.933], [3.674, 7.267, 7.705], [3.914, 2.963, 11.878], [10.28, 2.947, 6.533], [1.617, 9.429, 11.63], [8.811, 0.279, 15.128], [2.521, 7.678, 13.785], [8.019, 3.71, 10.494], [10.262, 5.879, 12.548], [0.056, 8.493, 7.59], [9.87, 8.713, 6.137], [5.534, 7.646, 12.982], [2.581, 8.996, 14.763], [1.954, 7.993, 12.308], [7.058, 3.926, 13.985], [10.574, 9.931, 18.828], [1.417, 1.631, 14.754], [9.252, 5.818, 6.586], [8.962, 2.128, 7.071], [5.571, 7.719, 11.355], [0.962, 5.254, 13.395], [9.746, 4.379, 5.942], [3.961, 7.389, 9.3], [6.796, 8.162, 7.847], [7.65, 5.815, 6.992], [4.055, 0.388, 8.427], [0.745, 3.134, 7.849], [2.394, 9.69, 10.217], [5.696, 6.912, 23.078], [9.376, 4.432, 20.568], [5.736, 0.713, 19.36], [9.48, 5.941, 19.17], [5.695, 3.028, 24.552], [7.359, 8.568, 20.386], [3.946, 4.324, 24.182], [3.352, 9.136, 17.122], [2.196, 3.029, 24.554], [7.447, 9.576, 24.179], [10.946, 0.546, 22.793], [7.446, 3.075, 22.597], [6.478, 6.402, 13.413], [5.698, 8.281, 24.549], [5.696, 0.221, 24.604], [0.656, 4.768, 18.745], [3.944, 3.074, 22.597], [2.336, 6.05, 19.297], [3.946, 9.575, 24.179], [9.069, 9.774, 20.813], [7.444, 4.325, 24.182], [0.624, 3.201, 20.461], [5.67, 7.136, 20.928], [2.245, 2.04, 20.917], [3.946, 0.547, 22.79], [9.239, 1.939, 20.976], [9.194, 6.911, 23.08], [0.449, 8.325, 22.593], [4.138, 10.102, 18.703], [5.096, 9.035, 16.14], [10.946, 9.572, 24.18], [1.639, 6.42, 14.367], [3.947, 5.797, 22.792], [9.017, 7.824, 17.889], [4.429, 2.297, 18.7], [2.196, 6.911, 23.077], [2.271, 4.484, 20.601], [6.485, 7.308, 18.635], [3.011, 0.516, 16.294], [9.196, 8.28, 24.55], [9.196, 0.222, 24.608], [7.557, 3.449, 20.527], [9.197, 9.958, 13.798], [3.422, 7.689, 18.632], [10.947, 3.072, 22.6], [9.048, 0.744, 19.36], [10.886, 8.766, 20.561], [3.968, 3.323, 20.484], [9.031, 5.369, 17.21], [5.697, 1.662, 23.079], [3.947, 8.324, 22.595], [2.196, 5.47, 24.605], [5.696, 5.471, 24.606], [7.446, 6.615, 16.97], [2.196, 1.661, 23.081], [9.197, 3.03, 24.554], [7.196, 0.153, 15.404], [5.613, 1.898, 20.966], [9.192, 5.471, 24.608], [7.444, 5.797, 22.792], [0.604, 7.214, 19.289], [7.45, 8.326, 22.594], [2.196, 8.279, 24.548], [7.448, 0.549, 22.791], [2.197, 0.22, 24.607], [3.791, 8.738, 20.441], [10.945, 4.325, 24.183], [4.254, 5.175, 19.075], [5.65, 9.702, 20.748], [8.956, 7.194, 20.783], [9.198, 1.662, 23.082], [10.944, 5.797, 22.794], [2.567, 0.3, 14.43], [3.916, 2.502, 16.636], [1.382, 8.492, 16.92], [7.432, 2.08, 19.046], [2.167, 0.042, 12.671], [2.114, 9.675, 20.692], [2.19, 4.74, 12.497], [2.483, 7.095, 20.975], [9.13, 0.364, 11.904], [7.371, 5.092, 19.178], [10.678, 3.524, 17.029], [2.299, 3.625, 17.09], [10.46, 2.208, 18.735], [4.569, 4.621, 13.768], [9.594, 10.282, 16.458], [4.153, 1.019, 14.021], [9.533, 6.811, 10.883], [5.8, 5.846, 19.685], [7.392, 10.051, 18.91], [5.738, 4.417, 20.889], [4.626, 1.482, 12.414], [10.299, 8.936, 17.392]]}, "run_times": ["melt and quench of 2 cells with the learned potential PET-MAD, 64 runs (166 atoms): 2,166 to 7,622 s each on 4 vCPUs (AMD EPYC, Intel Xeon).", "r²SCAN relaxation, 128 runs (166 atoms): 136 to 1,329 s each on 16 vCPUs (AMD EPYC, Intel Xeon).", "HSE06 single point, 4 runs (166 atoms): 404 to 640 s each on 16 vCPUs (AMD EPYC, Intel Xeon)."]}